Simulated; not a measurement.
{"formula": "KBaPSe4", "space_group": "Pnma", "property": "spin–orbit splittings at the band edges", "method": {"name": "r²SCAN with spin–orbit coupling", "program": "dft", "known_error": "In our tests on 11 semiconductors with no atom heavier than tellurium, r²SCAN's split-off energies were typically 5% under the measured ones (in Carrier and Wei, arXiv:cond-mat/0403409), while its gaps are usually too narrow, and its spin splittings have had only one test against measurement (Sakano et al., arXiv:1205.3005)."}, "notes": ["The bands, and so the gap, were made self-consistent with spin–orbit coupling, with no atom moved.", "The crystal has an inversion, which with time reversal keeps every level twofold, so no band's spins are split.", "Coordinates of k are in the reciprocal axes of the conventional cell.", "The remaining notes are on the crystal's structure and ground state.", "The gap in r²SCAN+rVV10 is typically 20 to 30% too narrow, by our tests."], "values": {"r²SCAN_gap_without_the_coupling_eV": 1.48, "r²SCAN_gap_with_the_coupling_eV": 1.48, "valence_top_at": "near k = (0, 0, 0.17)", "conduction_bottom_at": "Γ", "valence_spin_splitting_meV": 0, "valence_spin_splitting_coefficient_α_eV_Å": 0, "conduction_spin_splitting_meV": 0, "conduction_spin_splitting_coefficient_α_eV_Å": 0}, "structure": {"cell": {"a": 12.119, "b": 6.987, "c": 10.219}, "sites": [["K", "4c", 0.1211, 0.25, 0.1683], ["Ba", "4c", 0.1448, 0.25, 0.6156], ["P", "4c", 0.3206, 0.25, 0.897], ["Se", "4c", 0.4202, 0.25, 0.0788], ["Se", "4c", 0.4189, 0.25, 0.7154], ["Se", "8d", 0.2142, 0.5043, 0.893]], "relaxed_in": "r²SCAN+rVV10", "starting_structure": "a measured one from the Crystallography Open Database"}, "ground_state": {"method": "r²SCAN+rVV10", "program": "dft", "energy_above_hull_meV_per_atom": 0, "magnetic_order": "none"}, "notes_on_the_results": {"notes": ["Without the coupling, neither edge is a threefold level that lies clear of the other bands, so no split-off energy is given."]}, "run_times": {"this_property": ["r²SCAN single point (28 atoms, 12 k-points): 17 s on 4 vCPUs (AMD EPYC 9R45).", "r²SCAN single point (28 atoms, 54 k-points): 17 s on 16 vCPUs (AMD EPYC).", "r²SCAN single point with band energies (28 atoms, 12 k-points, bands at 45 k-points): 31 s on 16 vCPUs (AMD EPYC).", "r²SCAN single point with band energies, 2 runs (28 atoms, 12 k-points): 27 s (bands at 9 k-points) and 65 s (bands at 6 k-points) on 4 vCPUs (Intel Xeon).", "r²SCAN+SOC single point with band energies (28 atoms, 12 k-points, with a search for the band edges over many further k-points): 73 s on 16 vCPUs (AMD EPYC).", "Together these used 40 vCPU-minutes."]}}